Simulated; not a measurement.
{"formula": "Mg5Ni2Ga12", "space_group": "Cmmm", "property": "electric field gradients and quadrupole couplings", "method": {"name": "r²SCAN", "program": "dft", "known_error": "In our tests on 74 crystals, 83 quadrupole couplings of various elements lay typically 10% from the measured ones, and within 25% four times in five, though small ones can be far off."}, "notes": ["The gradients are for atoms at rest. Vzz is the tensor's principal value of largest size. A coupling is the size of eQVzz/h, for the isotope's tabulated quadrupole moment Q (Stone, IAEA, INDC(NDS)-0833, 2021). A site's number counts its element's sites in the structure's order."], "caution": "Some of these results are doubtful; see the notes after them.", "structure": {"cell": {"a": 8.428, "b": 12.475, "c": 6.053}, "sites": [["Mg", "2a", 0, 0, 0], ["Mg", "4i", 0, 0.2661, 0], ["Mg", "4j", 0, 0.3214, 0.5], ["Ni", "4h", 0.2697, 0, 0.5], ["Ga", "4j", 0, 0.101, 0.5], ["Ga", "4l", 0, 0.5, 0.2132], ["Ga", "16r", 0.2335, 0.1421, 0.221]], "relaxed_in": "r²SCAN", "starting_structure": "a calculated one from the Alexandria database"}, "values": {"sites": {"Mg1": {"Vzz_1e21_V_per_m2": 1.26, "asymmetry": 0.25, "isotope": "25Mg", "quadrupole_coupling_size_MHz": 6.06, "highest_NQR_line_MHz": 1.79}, "Mg2": {"Vzz_1e21_V_per_m2": -0.48, "asymmetry": 0.58, "isotope": "25Mg", "quadrupole_coupling_size_MHz": 2.29, "highest_NQR_line_MHz": 0.649}, "Mg3": {"Vzz_1e21_V_per_m2": -0.32, "asymmetry": 0.9, "isotope": "25Mg", "quadrupole_coupling_size_MHz": 1.56, "highest_NQR_line_MHz": 0.42}, "Ni": {"Vzz_1e21_V_per_m2": null}, "Ga1": {"Vzz_1e21_V_per_m2": 4.63, "asymmetry": 0.42, "Vzz_axis": "along c", "isotope": "69Ga", "quadrupole_coupling_size_MHz": 19.2, "highest_NQR_line_MHz": 9.85}, "Ga2": {"Vzz_1e21_V_per_m2": -4.45, "asymmetry": 0.6, "Vzz_axis": "along c (towards a neighbouring Ga)", "isotope": "69Ga", "quadrupole_coupling_size_MHz": 18.4, "highest_NQR_line_MHz": 9.72}, "Ga3": {"Vzz_1e21_V_per_m2": 4.83, "asymmetry": 0.73, "Vzz_axis": "at 87° to its shortest bond (to Ni)", "isotope": "69Ga", "quadrupole_coupling_size_MHz": 20.0, "highest_NQR_line_MHz": 10.8}}}, "ground_state": {"method": "r²SCAN", "program": "dft", "energy_above_hull_meV_per_atom": 62, "magnetic_order": "none"}, "notes_on_the_results": {"notes": ["In 10²¹ V/m², Vzz comes out as +0.24 (asymmetry 0.81) at Ni. That isn't given as a value, since it changes much with the k-points.", "By Löwdin's projections, Ga1's p orbital along the axis of Vzz holds 0.79 electrons, and the two across it 0.84 each on average; Ga2's p orbital along the axis of Vzz holds 0.84 electrons, and the two across it 0.76 each on average; Ga3's p orbital along the axis of Vzz holds 0.73 electrons, and the two across it 0.89 each on average. These counts move charge from anions to cations, so they compare only between sites with like neighbours, and to about 0.03 electron. In our tests an imbalance of under 0.2 electron followed the gradient poorly.", "At Mg1, Mg2 and Mg3, a coarser mesh of k-points may change the gradient by up to a quarter, or by 0.04 × 10²¹ V/m² where it is small.", "Where the asymmetry is near 1, Vzz's sign and axis say little.", "The remaining notes are on the crystal's structure and ground state.", "The crystal's relaxation began in space group C2/m with 19 atoms in the primitive cell, and ended within 0.03 Å of the higher symmetry of space group Cmmm."]}, "run_times": {"this_property": ["r²SCAN single point with electric field gradients, 2 runs (19 atoms): 24 s (256 k-points) and 53 s (576 k-points) on 16 vCPUs (Intel Xeon).", "r²SCAN single point (19 atoms, 256 k-points): 37 s on 16 vCPUs (Intel Xeon).", "Together these used 30 vCPU-minutes."]}}